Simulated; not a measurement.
{"series": "Capture at the levels of Cu_Ga–N_As in zinc-blende GaAs", "what_changes": "the charge", "about": "These values are gathered from the members' own records, and the series may have further members that aren't given here. A pair of members is compared in the methods that have both. The methods disagree on it if two put it in opposite orders, each by more than any stated margin, and it's otherwise too close to tell if one is within that margin. Signs are counted likewise. A percentage is null where the mean size is within the margin. Agreement between methods doesn't show that they're right.", "quantities": [{"quantity": "the level above the valence band, in eV", "methods_and_checks": ["DFT, in supercells of 120 to 224 sites, with the screened hybrid HSE06, r²SCAN with 1/ε∞ of exact exchange (DD-r²SCAN), the middle-range hybrid HISS and plain r²SCAN. Each has its own band edges and its own curves, along the line between the two charges' minima. A small v is a vacancy. HSE06's levels passed their lab check, missing 55 measured ones, mostly in Si, Ge and GaN, by 0.13 eV on average (10% of the gap), while HISS's and r²SCAN's failed it. HSE06's differences within a host missed by 0.14 eV, nearly their own mean size, its only three in oxides were about 0.4 eV too shallow, and no gate oxide or silicon nitride was checked."], "members": [{"member": "(0/-1)", "note": "Its own record has further notes.", "HSE06": 0.18, "DD-r²SCAN": 0.24, "HISS": 0.23, "r²SCAN": 0.15}, {"member": "(-1/-2)", "HSE06": 0.49, "DD-r²SCAN": 0.56, "HISS": 0.56, "r²SCAN": 0.42}], "agreement": {"margin": 0.03, "all methods": {"on_each_member's_sign": {"disagree": 0}, "on_each_pair's_order": {"disagree": 0}}, "DD-r²SCAN against HSE06": {"on_each_member's_sign": {"disagree": 0}, "on_each_pair's_order": {"disagree": 0}, "mean_difference": 0.065, "mean_absolute_difference_as_percent_of_the_mean_size": 19.4, "mean_absolute_difference_in_changes_between_members_as_percent_of_their_mean_size": 3.2}, "HISS against HSE06": {"on_each_member's_sign": {"disagree": 0}, "on_each_pair's_order": {"disagree": 0}, "mean_difference": 0.06, "mean_absolute_difference_as_percent_of_the_mean_size": 17.9, "mean_absolute_difference_in_changes_between_members_as_percent_of_their_mean_size": 6.5}, "r²SCAN against HSE06": {"on_each_member's_sign": {"disagree": 0}, "on_each_pair's_order": {"disagree": 0}, "mean_absolute_difference_as_percent_of_the_mean_size": 14.9, "mean_absolute_difference_in_changes_between_members_as_percent_of_their_mean_size": 12.9}}}, {"quantity": "the mean of the two charges' relaxation energies, in eV", "methods_and_checks": ["DFT, in supercells of 120 to 224 sites, with the screened hybrid HSE06, r²SCAN with 1/ε∞ of exact exchange (DD-r²SCAN), the middle-range hybrid HISS and plain r²SCAN. Each has its own band edges and its own curves, along the line between the two charges' minima. A small v is a vacancy. These missed their lab check: 20 in HSE06, mostly in GaN, were too large by 0.17 eV on average (53% of their mean), as an offset and not a factor, though changes within a host were good to 28%."], "members": [{"member": "(0/-1)", "note": "Its own record has further notes."}, {"member": "(-1/-2)"}]}, {"quantity": "the classical barrier to capturing a hole, in eV, where the level is in the gap and the curves give one under 2.5", "methods_and_checks": ["DFT, in supercells of 120 to 224 sites, with the screened hybrid HSE06, r²SCAN with 1/ε∞ of exact exchange (DD-r²SCAN), the middle-range hybrid HISS and plain r²SCAN. Each has its own band edges and its own curves, along the line between the two charges' minima. A small v is a vacancy. These missed their lab check: half of 16 in HSE06 were 0.12 to 2.3 eV where the measured activation energy is under 0.09, so a high one doesn't show that the real capture is slow."], "members": [{"member": "(0/-1)", "note": "Its own record has further notes. HSE06's, DD-r²SCAN's, HISS's and r²SCAN's rest on an extended curve.", "HSE06": 0.04, "HISS": 0.04, "r²SCAN": 0.06}, {"member": "(-1/-2)", "note": "HSE06's, DD-r²SCAN's, HISS's and r²SCAN's rest on an extended curve."}]}]}